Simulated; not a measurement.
{"formula": "BaGa4", "space_group": "I4/mmm", "property": "plasma frequency and Fermi velocity", "method": {"name": "r²SCAN", "program": "The DFT code and BoltzTraP2 26.3.1", "known_error": "In our tests on 28 metals, its plasma frequencies missed the measured ones by 13% in the median and were mostly too high, most of all in the magnets Fe and FeSn, at 1.7 and 2.6 times the measured."}, "notes": ["BoltzTraP2 interpolated the bands from 2767 irreducible k-points. The sums over the Fermi surface are at 300 K, without spin–orbit coupling. The plasma frequency is Drude's, unscreened. All electrons are taken to have one mean free path λ, which isn't calculated. Correlations that make electrons heavier are left out."], "caution": "Some of these results are doubtful; see the notes after them.", "structure": {"cell": {"a": 4.574, "c": 10.683}, "sites": [["Ba", "2a", 0, 0, 0], ["Ga", "4d", 0, 0.5, 0.25], ["Ga", "4e", 0, 0, 0.3781]], "relaxed_in": "r²SCAN", "starting_structure": "a measured one from the Crystallography Open Database"}, "values": {"plasma_frequency_eV": 4.52, "rms_fermi_velocity_1e5_m_per_s": 8.09, "resistivity_times_mean_free_path_1e-16_ohm_m2": 21.1, "lowest_plasma_frequency_eV": 3.59, "highest_plasma_frequency_eV": 4.91, "resistivity_times_mean_free_path_along_best_axis_1e-16_ohm_m2": 18.1, "resistivity_times_mean_free_path_along_worst_axis_1e-16_ohm_m2": 31.2}, "ground_state": {"method": "r²SCAN", "program": "dft", "energy_above_hull_meV_per_atom": 0, "magnetic_order": "none"}, "notes_on_the_results": {"notes": ["The plasma frequency is 4.91 eV in the ab plane and 3.59 along c, with a root mean square of 4.52.", "The resistivity times λ is 18.1 × 10⁻¹⁶ Ω m² in the ab plane and 31.2 along c, with a harmonic mean of 21.1.", "A check of the slopes at some points suggests that the interpolation makes the plasma frequency about 5% too low."]}, "run_times": {"this_property": ["r²SCAN single point with band energies, 6 runs (5 atoms, 400 k-points): from 6 s (bands at 66 k-points) to 19 s (bands at 320 k-points) on 4 vCPUs, summing to 61 s.", "r²SCAN single point with band energies, 3 runs (5 atoms, 400 k-points): from 4 s (bands at 399 k-points) to 17 s (bands at 2,767 k-points) on 16 vCPUs (AMD EPYC), summing to 31 s.", "BoltzTraP2, band interpolation and Boltzmann transport, 5 runs (5 atoms, 3 bands): from 7 s (180 irreducible k-points) to 47 s (2,767 irreducible k-points) on 4 vCPUs (Intel Xeon), summing to 85 s.", "Together these used 18 vCPU-minutes."]}}